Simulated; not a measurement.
{"formula": "C11H12ClNO4", "space_group": "P-1", "property": "electric field gradients and quadrupole couplings", "method": {"name": "r²SCAN+rVV10", "program": "dft", "known_error": "In our tests on 74 crystals, 83 quadrupole couplings of various elements lay typically 10% from the measured ones, and within 25% four times in five, though small ones can be far off."}, "notes": ["The gradients are for atoms at rest. Vzz is the tensor's principal value of largest size. A coupling is the size of eQVzz/h, for the isotope's tabulated quadrupole moment Q (Stone, IAEA, INDC(NDS)-0833, 2021). A site's number counts its element's sites in the structure's order.", "Our tests had no ²H, and no ¹⁴N in a molecule. Where water or a CH₃, NH₃ or NH₄ group turns, a measured coupling is an average, and can be far smaller.", "The remaining notes are on the crystal's structure and ground state.", "In a crystal of molecules, the gap in r²SCAN+rVV10 was typically 35 to 45% narrower than by G₀W₀ in our tests."], "caution": "Some of these results are doubtful; see the notes after them.", "values": {"sites": {"C1": {"Vzz_1e21_V_per_m2": 3.66, "asymmetry": 0.9}, "C2": {"Vzz_1e21_V_per_m2": 2.86, "asymmetry": 0.35}, "C3": {"Vzz_1e21_V_per_m2": 1.37, "asymmetry": 0.35}, "C4": {"Vzz_1e21_V_per_m2": -2.35, "asymmetry": 0.01}, "C5": {"Vzz_1e21_V_per_m2": 4.44, "asymmetry": 0.19}, "C6": {"Vzz_1e21_V_per_m2": -3.06, "asymmetry": 0.33}, "C7": {"Vzz_1e21_V_per_m2": 2.91, "asymmetry": 0.31}, "C8": {"Vzz_1e21_V_per_m2": 1.12, "asymmetry": 0.83}, "C9": {"Vzz_1e21_V_per_m2": 3.43, "asymmetry": 0.82}, "C10": {"Vzz_1e21_V_per_m2": 2.48, "asymmetry": 0.42}, "C11": {"Vzz_1e21_V_per_m2": 3.43, "asymmetry": 0.35}, "H1": {"Vzz_1e21_V_per_m2": 2.27, "asymmetry": 0.23, "isotope": "2H", "quadrupole_coupling_size_MHz": 0.157, "highest_NQR_line_MHz": 0.127}, "H2": {"Vzz_1e21_V_per_m2": 2.63, "asymmetry": 0.04, "isotope": "2H", "quadrupole_coupling_size_MHz": 0.182, "highest_NQR_line_MHz": 0.138}, "H3": {"Vzz_1e21_V_per_m2": 2.8, "asymmetry": 0.06, "isotope": "2H", "quadrupole_coupling_size_MHz": 0.194, "highest_NQR_line_MHz": 0.148}, "H4": {"Vzz_1e21_V_per_m2": 2.69, "asymmetry": 0.18, "isotope": "2H", "quadrupole_coupling_size_MHz": 0.186, "highest_NQR_line_MHz": 0.148}, "H5": {"Vzz_1e21_V_per_m2": 2.8, "asymmetry": 0.06, "isotope": "2H", "quadrupole_coupling_size_MHz": 0.193, "highest_NQR_line_MHz": 0.148}, "H6": {"Vzz_1e21_V_per_m2": 2.72, "asymmetry": 0.04, "isotope": "2H", "quadrupole_coupling_size_MHz": 0.188, "highest_NQR_line_MHz": 0.143}, "H7": {"Vzz_1e21_V_per_m2": 3.85, "asymmetry": 0.11, "isotope": "2H", "quadrupole_coupling_size_MHz": 0.266, "highest_NQR_line_MHz": 0.207}, "H8": {"Vzz_1e21_V_per_m2": 2.72, "asymmetry": 0.03, "isotope": "2H", "quadrupole_coupling_size_MHz": 0.188, "highest_NQR_line_MHz": 0.142}, "H9": {"Vzz_1e21_V_per_m2": 3.59, "asymmetry": 0.13, "isotope": "2H", "quadrupole_coupling_size_MHz": 0.248, "highest_NQR_line_MHz": 0.194}, "H10": {"Vzz_1e21_V_per_m2": 2.82, "asymmetry": 0.08, "isotope": "2H", "quadrupole_coupling_size_MHz": 0.195, "highest_NQR_line_MHz": 0.15}, "H11": {"Vzz_1e21_V_per_m2": 2.76, "asymmetry": 0.12, "isotope": "2H", "quadrupole_coupling_size_MHz": 0.191, "highest_NQR_line_MHz": 0.149}, "H12": {"Vzz_1e21_V_per_m2": 2.74, "asymmetry": 0.04, "isotope": "2H", "quadrupole_coupling_size_MHz": 0.189, "highest_NQR_line_MHz": 0.144}, "O1": {"Vzz_1e21_V_per_m2": 13.8, "asymmetry": 0.49, "isotope": "17O", "quadrupole_coupling_size_MHz": 8.55, "highest_NQR_line_MHz": 2.46}, "O2": {"Vzz_1e21_V_per_m2": -13.9, "asymmetry": 0.82, "isotope": "17O", "quadrupole_coupling_size_MHz": 8.62, "highest_NQR_line_MHz": 2.35}, "O3": {"Vzz_1e21_V_per_m2": -12.9, "asymmetry": 0.37, "isotope": "17O", "quadrupole_coupling_size_MHz": 7.99, "highest_NQR_line_MHz": 2.34}, "O4": {"Vzz_1e21_V_per_m2": 13.1, "asymmetry": 0.36, "isotope": "17O", "quadrupole_coupling_size_MHz": 8.09, "highest_NQR_line_MHz": 2.37}, "N": {"Vzz_1e21_V_per_m2": 2.79, "asymmetry": 0.29, "isotope": "14N", "quadrupole_coupling_size_MHz": 1.38, "highest_NQR_line_MHz": 1.13}, "Cl": {"Vzz_1e21_V_per_m2": 3.72, "asymmetry": 0.96, "Vzz_axis": "towards a neighbouring H", "isotope": "35Cl", "quadrupole_coupling_size_MHz": 7.36, "highest_NQR_line_MHz": 4.2}}}, "structure": {"cell": {"a": 6.962, "b": 9.346, "c": 9.554, "alpha": 95.98, "beta": 110.75, "gamma": 107.89}, "sites": [["C", "2i", 0.0174, 0.2004, 0.2618], ["C", "2i", 0.092, 0.3172, 0.1906], ["C", "2i", 0.1058, 0.9637, 0.8233], ["C", "2i", 0.1753, 0.3872, 0.4988], ["C", "2i", 0.2042, 0.4682, 0.2728], ["C", "2i", 0.2136, 0.419, 0.6568], ["C", "2i", 0.251, 0.5079, 0.4313], ["C", "2i", 0.3239, 0.5724, 0.7429], ["C", "2i", 0.3452, 0.6054, 0.9023], ["C", "2i", 0.3661, 0.6614, 0.5225], ["C", "2i", 0.3999, 0.6923, 0.6742], ["H", "2i", 0.0107, 0.8463, 0.5406], ["H", "2i", 0.0108, 0.9874, 0.1591], ["H", "2i", 0.053, 0.2851, 0.0687], ["H", "2i", 0.1659, 0.3483, 0.8216], ["H", "2i", 0.1855, 0.0324, 0.7602], ["H", "2i", 0.2274, 0.9718, 0.9368], ["H", "2i", 0.2294, 0.9343, 0.4128], ["H", "2i", 0.2562, 0.5587, 0.2168], ["H", "2i", 0.3573, 0.0257, 0.5846], ["H", "2i", 0.4226, 0.7524, 0.4686], ["H", "2i", 0.4219, 0.775, 0.07], ["H", "2i", 0.4845, 0.8103, 0.7439], ["O", "2i", 0.1377, 0.3012, 0.7139], ["O", "2i", 0.2103, 0.9826, 0.4997], ["O", "2i", 0.2678, 0.5036, 0.9615], ["O", "2i", 0.4476, 0.7527, 0.9745], ["N", "2i", 0.0596, 0.2393, 0.4107], ["Cl", "2i", 0.3305, 0.87, 0.22]], "relaxed_in": "r²SCAN+rVV10", "starting_structure": "a measured one from the Crystallography Open Database"}, "ground_state": {"method": "r²SCAN+rVV10", "program": "dft", "energy_above_hull_meV_per_atom": 160, "magnetic_order": "none"}, "notes_on_the_results": {"notes": ["By Löwdin's projections, Cl's p orbital along the axis of Vzz holds 1.83 electrons, and the two across it 1.92 each on average. These counts move charge from anions to cations, so they compare only between sites with like neighbours, and to about 0.03 electron. In our tests an imbalance of under 0.2 electron followed the gradient poorly.", "Where the asymmetry is near 1, Vzz's sign and axis say little."]}, "run_times": {"this_property": ["r²SCAN+rVV10 single point with electric field gradients (58 atoms, 90 k-points): 35 s on 16 vCPUs (Intel Xeon).", "r²SCAN+rVV10 single point (58 atoms, 90 k-points): 55 s on 16 vCPUs (Intel Xeon).", "Together these used 24 vCPU-minutes."]}}